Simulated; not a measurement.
{"step": "a step that breaks N11–H276, Al184–O251, O207–H277, O227–Al243, Al231–O256 and Al246–O260 and forms N11–H277, Al174–O211, O196–Al243, Al206–O249, O219–Al222 and O227–H276, which the search gave in place of N–H + H on an anion → bare N + H₂, in a cell of charge +1", "site": "a dangling bond on N, backed by three Ga", "place": "1.1 Å into the GaN from interface 2, the N face, (000-1), of GaN under Al₂SiO₅", "stack": "Al₂SiO₅ on GaN(0001)", "model": "The clean cell has 275 atoms and is 11.5 × 11.5 Å in the plane. It repeats 13 Å of GaN and 11 Å of amorphous Al₂SiO₅, with no vacuum. The cell is a periodic stack of 13 Å of GaN(0001), at its own r²SCAN lattice in the plane, and 11 Å of amorphous Al₂SiO₅, of about 2.8 g/cm³. The channel's two faces have 14 Ga–O, 7 N–Al, 5 N–Si, 3 N–H and 1 Ga–H bonds. The film has just enough oxygen to close every shell. The learned potentials NEP89 and PET-MAD melted the film and cooled it over about 110 ps, with restraints that kept the faces' chosen bonds, the layers and a small dipole, and kept it from crystallising. It was chosen from several such quenches for a clean gap and a weak field in the channel, in r²SCAN. r²SCAN made and undid 12 defects in it, to let it settle, and relaxed its atoms and its period. A real interface has many local structures, and this is only one model.", "method": "Plane-wave PAW DFT in our DFT code, with waves that fade out about a cutoff of 510 eV and end at 561, the one k-point (¼, ¼, ¼) and 0.01 eV of Gaussian smearing. A model of springs sketched routes for this step, with its possible partners and the sides from which they meet. PET-MAD and another learned potential followed those, and proposed 2 routes. The meta-GGA r²SCAN took a single point at each one's top, and relaxed the ends of each, with all atoms free in a fixed lattice. It ran a climbing-image nudged elastic band of five inner images on 1 of them. The screened hybrid HSE06 then relaxed that route's ends and band again. The values in the double range-separated hybrid HISS are single points on HSE06's structures. A charge's periodic images are removed by this study's own solution of Komsa and Pasquarello's model for layered dielectrics. A band edge is the bulk's in the same functional, lined up by the potential in its layer. Every functional's start, top and end were solved with a search for lower electronic states. This is one step at one site of one model, and another mechanism can be lower. The energies have no vibrations, tunnelling or temperature.", "known_errors": "Against 10 measured activation energies of H₂'s reaction with dangling bonds and of the H's loss, with zero-point terms, HSE06 was 0.35 eV off on average (16% of their size). That missed our marks, but beat predicting no change between like cases. The others' mean misses were: HISS 0.36 eV (17%), r²SCAN 0.39 eV (18%). At the Si and Ge of a channel, its barriers counted from H₂ in the gas were on average 0.33 eV too low (21%), and its energies to free an H atom 0.48 eV too high (18%). Some of the measured barriers count from H₂ dissolved in the oxide, which could move that first error by 0.1 eV (6%) either way. Those are all in Si, SiGe, SiC or SiO₂, and no other material's, passivant's or step's energy was checked. In 162 cases drawn at random, a wider search from another seed found a top over 0.1 eV lower in r²SCAN for 11, by up to 1.05 eV (65% of its barrier). In 124 cases, VASP's r²SCAN barrier on the same structures differed by 0.01 eV on average (0.9%). A site alone was relaxed once from the clean stack's structure, with no search for lower forms. ", "notes": ["The path was begun for the named step, so a more direct one between these ends can be much lower.", "In HSE06 and r²SCAN the step between the relaxed ends differs from its name, as O227–H276 also forms and H276–H277 is parted at both ends.", "In HSE06 and r²SCAN the program warned that an end may lie above its minimum, which would make the barrier from it too low.", "In HSE06 the path passes a well of at least 0.73 eV, so it is more than one step, and only one of its tops was climbed.", "In HSE06 the path dips at least 0.70 eV under its start on that side of the top, so the barrier from that dip is higher.", "In r²SCAN the path passes a well of at least 0.78 eV, so it is more than one step, and only one of its tops was climbed.", "In r²SCAN the path dips at least 0.78 eV under its start on that side of the top, so the barrier from that dip is higher."], "conventions": "The reaction energy is the end's less the start's. Each is this route's own local minimum, with the reactants or the products side by side, and their lowest form can lie well under it. Atoms keep their numbers in the clean stack, but for added ones and the site's own H, which follow those, and z runs across the layers. Each near atom is given in one periodic image, so a bond may cross the cell's edge. An IAO charge is an atom's charge in our DFT code's intrinsic atomic orbitals. This thin cell's gap is wider than the bulk's, so it can hold a carrier on atoms that it would leave in a thick layer.", "bonds_in_HSE06": {"broken": ["N11–H276", "Al184–O251", "O207–H277", "O227–Al243", "Al231–O256", "Al246–O260"], "formed": ["N11–H277", "Al174–O211", "O196–Al243", "Al206–O249", "O219–Al222", "O227–H276"]}, "barrier_eV": {"HSE06": 0.55, "HISS": 0.68, "r²SCAN": 0.49}, "reverse_barrier_eV": {"HSE06": 2.53, "HISS": 2.75, "r²SCAN": 2.38}, "reaction_energy_eV": {"HSE06": -1.98, "HISS": -2.06, "r²SCAN": -1.89}, "eV over the neutral dangling bond alone, H₂ in the gas and a hole at the valence edge of GaN": {"start": {"HSE06": -3.46, "HISS": -3.84, "r²SCAN": -2.68}, "top": {"HSE06": -2.9, "HISS": -3.16, "r²SCAN": -2.19}, "end": {"HSE06": -5.43, "HISS": -5.91, "r²SCAN": -4.57}}, "agreement_of_the_functionals": {"spread_of_the_barrier": "0.19 eV, or 35% of HSE06's barrier", "all_give_the_reaction_energy_one_sign": true}, "paths": {"HSE06": {"distance_along_it_angstrom": [0.0, 0.97, 2.05, 3.73, 5.11, 7.29, 9.32], "uncorrected_energy_eV": [0.0, 0.03, -0.7, 0.17, 0.55, -1.16, -1.92], "lengths_angstrom": {"N11–H276": [1.03, 1.08, 1.69, 1.03, 1.36, 3.51, 3.65], "N11–H277": [1.9, 1.06, 1.03, 1.04, 1.04, 1.02, 1.02], "Al174–O211": [2.62, 2.45, 2.16, 2.16, 2.1, 2.03, 2.03], "Al184–O251": [2.07, 2.04, 2.1, 2.07, 2.11, 2.29, 2.53], "O196–Al243": [3.04, 3.06, 3.07, 3.04, 2.99, 2.94, 1.88], "Al206–O249": [2.7, 2.72, 2.77, 2.76, 2.76, 2.54, 2.17], "O207–H277": [0.98, 1.65, 2.01, 1.73, 2.48, 2.45, 2.67], "O219–Al222": [2.51, 2.6, 2.2, 2.27, 2.15, 2.16, 2.01], "O227–Al243": [1.82, 1.81, 1.82, 1.82, 1.82, 1.92, 3.26], "O227–H276": [3.46, 3.55, 3.45, 3.59, 3.27, 1.38, 0.98], "Al231–O256": [2.1, 2.12, 2.45, 2.4, 2.53, 2.65, 2.63], "Al246–O260": [2.11, 2.1, 2.07, 2.07, 2.08, 2.49, 2.81], "H276–H277": [1.57, 1.45, 1.61, 1.47, 1.58, 2.67, 2.7]}}, "r²SCAN": {"distance_along_it_angstrom": [0.0, 1.6, 3.63, 4.66, 6.42, 7.67, 9.02], "uncorrected_energy_eV": [0.0, -0.78, 0.16, 0.49, -0.99, -1.61, -1.83], "lengths_angstrom": {"N11–H276": [1.03, 1.83, 1.04, 1.37, 3.19, 3.63, 3.64], "N11–H277": [1.9, 1.03, 1.03, 1.04, 1.02, 1.02, 1.02], "Al174–O211": [2.52, 2.17, 2.1, 2.07, 2.06, 1.99, 2.02], "Al184–O251": [2.09, 2.11, 2.09, 2.14, 2.25, 2.41, 2.56], "O196–Al243": [3.02, 3.07, 3.01, 2.95, 2.94, 1.91, 1.88], "Al206–O249": [2.73, 2.78, 2.78, 2.78, 2.77, 2.76, 2.28], "O207–H277": [0.98, 2.05, 1.91, 2.44, 2.42, 2.5, 2.64], "O219–Al222": [2.44, 2.39, 2.21, 2.14, 2.14, 2.07, 2.01], "O227–Al243": [1.83, 1.82, 1.82, 1.82, 1.88, 2.72, 3.24], "O227–H276": [3.45, 3.41, 3.45, 3.24, 1.7, 1.0, 0.98], "Al231–O256": [2.1, 2.29, 2.37, 2.47, 2.51, 2.62, 2.59], "Al246–O260": [2.09, 2.09, 2.06, 2.07, 2.15, 2.21, 2.78], "H276–H277": [1.57, 1.62, 1.46, 1.59, 2.4, 2.7, 2.68]}}}, "hydrogen's_vibrations_in_r²SCAN": {"moving_atoms_with_all_others_held": ["H276", "H277"], "harmonic_modes_per_cm": {"start": [744, 807, 915, 1258, 3150, 3286], "top": ["1179i", 712, 997, 1360, 1517, 3037], "end": [613, 913, 1013, 1020, 3315, 3338]}, "zero_point_energy_to_add_eV": {"barrier": {"H": -0.157, "D": -0.111}, "reverse_barrier": {"H": -0.16, "D": -0.114}, "reaction_energy": {"H": 0.003, "D": 0.002}}}, "rates": {"about": "Estimates as (kT/h) exp(−barrier/kT), with any zero-point term above, and with no entropy or tunnelling. They are for atoms that already lie as at that end, so the supply of a reactant isn't in them. A barrier under 0.15 eV has none, nor has a path with no top between its ends, or an end that is held or that lies over a dip. The isotope ratio is from the harmonic partition functions of the modes above. An error of 0.1 eV is a factor of 18 at 125 °C, and of 6 at 400 °C.", "reverse at 125 °C": {"log10_per_second": {"HSE06": -17.1, "HISS": -19.9, "r²SCAN": -15.2}, "spread_in_decades": 4.7, "rate_over_that_with_D_for_every_moving_H": 4.3}, "reverse at 400 °C": {"log10_per_second": {"HSE06": -4.6, "HISS": -6.2, "r²SCAN": -3.5}, "spread_in_decades": 2.7, "rate_over_that_with_D_for_every_moving_H": 2.6}}, "electrons_in_HSE06": {"gap of GaN, eV": 3.21, "start": {"iao_charges": {"H276": 0.3, "H277": 0.4, "N11": -0.83, "O207": -0.71}}, "top": {"iao_charges": {"H276": 0.35, "H277": 0.32, "N11": -0.82, "O207": -0.88}}, "end": {"iao_charges": {"H276": 0.4, "H277": 0.32, "N11": -0.81, "O207": -0.88}}}, "ends_in_HSE06": {"start": [{"atom": "H276", "bonds_angstrom": {"N11": 1.027}}, {"atom": "H277", "bonds_angstrom": {"O207": 0.977}}, {"atom": "N11", "bonds_angstrom": {"H276": 1.027, "Ga25": 1.965, "Ga29": 1.968, "Ga26": 1.996}, "bond_angles_degrees": [90.9, 102.8, 110.5, 112.9, 113.1, 124.4]}, {"atom": "O207", "bonds_angstrom": {"H277": 0.977, "Si169": 1.777, "Al184": 1.901, "Al231": 2.155}, "bond_angles_degrees": [97.2, 100.5, 103.6, 114.0, 116.7, 124.5]}], "end": [{"atom": "H276", "bonds_angstrom": {"O227": 0.975}}, {"atom": "H277", "bonds_angstrom": {"N11": 1.019}}, {"atom": "N11", "bonds_angstrom": {"H277": 1.019, "Ga29": 1.931, "Ga25": 1.943, "Ga26": 1.966}, "bond_angles_degrees": [103.3, 104.1, 109.9, 110.8, 113.0, 114.7]}, {"atom": "O207", "bonds_angstrom": {"Si169": 1.658, "Al184": 1.777, "Al231": 1.866}, "bond_angles_degrees": [107.3, 108.4, 131.9]}]}, "near_atoms_in_HSE06_angstrom": {"start": {"H277": [1.27, -0.32, -0.46], "N11": [0.3, 0.22, 1.08], "H276": [-0.05, 0.28, 0.11], "O264": [-1.5, -0.29, -1.02], "Ga25": [-0.2, -1.6, 1.6], "O207": [1.63, -0.91, -1.15], "Ga26": [-1.07, 1.53, 1.7], "O224": [1.1, 2.58, -1.22], "Ga29": [2.13, 0.7, 1.62], "Si275": [-2.02, -1.83, -0.99], "Al177": [-2.55, 1.11, -1.02], "Al184": [1.1, -2.73, -0.97], "O191": [-0.66, -2.87, -1.16], "N8": [-2.77, 0.96, 1.0], "N10": [1.19, -2.84, 0.91], "Si169": [1.41, -0.68, -2.9], "O227": [0.55, 0.57, -3.28], "N13": [3.41, -0.6, 0.9], "Si262": [2.59, 2.55, -0.69], "O239": [3.34, 1.21, -1.12], "N40": [-0.16, -1.58, 3.55], "Al231": [3.75, -0.51, -1.1], "O251": [0.87, -2.23, -2.97], "O256": [3.05, -0.77, -3.07], "Al243": [0.16, 2.0, -4.33], "O188": [2.43, -3.85, -1.61], "O237": [4.66, -2.19, -1.24], "O260": [1.42, 1.49, -5.58], "O211": [1.86, -1.13, -5.44], "Al174": [1.24, -3.67, -5.49], "Al246": [3.37, 2.08, -6.13], "O196": [0.36, 4.45, -6.12], "O219": [4.89, -1.18, -5.43], "O249": [0.59, -0.27, -7.63], "Al222": [-4.44, -2.41, -5.83], "Al206": [2.88, 0.09, -9.02]}, "top, those over 0.1 Å from the start": {"H277": [0.0, 0.0, 0.0], "N11": [0.37, 0.48, 0.84], "H276": [0.72, 1.4, -0.08], "O207": [1.91, -0.96, -1.26], "O224": [1.04, 2.3, -0.92], "Al184": [1.21, -2.62, -1.03], "O191": [-0.57, -2.77, -1.18], "Si169": [1.55, -0.68, -2.89], "Si262": [2.64, 2.53, -0.58], "O239": [3.47, 1.25, -1.05], "Al231": [3.71, -0.54, -0.95], "O251": [0.93, -2.22, -3.07], "O256": [3.1, -0.68, -3.4], "O260": [1.45, 1.34, -5.58], "O211": [1.87, -1.4, -5.68], "Al174": [1.25, -3.4, -5.53], "O219": [5.02, -1.27, -5.58], "Al222": [-4.62, -2.37, -5.8]}, "end, those over 0.1 Å from the start": {"H277": [0.3, 0.18, 0.1], "H276": [0.87, 0.99, -2.41], "O207": [2.07, -1.28, -1.25], "O224": [1.12, 2.49, -1.28], "Si275": [-1.92, -1.8, -1.03], "Al184": [1.26, -2.8, -0.81], "O191": [-0.45, -2.73, -1.24], "N10": [1.24, -2.9, 1.02], "Si169": [1.74, -0.99, -2.85], "O227": [0.7, 0.21, -2.97], "N13": [3.49, -0.64, 1.04], "O239": [3.32, 1.09, -1.09], "Al231": [3.77, -0.62, -0.87], "O251": [1.08, -2.44, -3.31], "O256": [3.23, -0.82, -3.43], "Al243": [-0.07, 2.61, -5.04], "O188": [2.47, -3.95, -1.59], "O237": [4.76, -2.26, -1.19], "O260": [0.99, 1.29, -5.49], "O211": [1.89, -1.31, -5.7], "Al174": [1.24, -3.22, -5.49], "Al246": [3.58, 2.14, -6.15], "O196": [0.21, 4.19, -6.03], "O219": [5.11, -1.2, -5.63], "O249": [0.86, -0.25, -7.86], "Al222": [-4.68, -2.28, -5.76], "Al206": [2.71, 0.14, -8.93]}}, "run_times": ["r²SCAN relaxation in our DFT code (275 atoms): 123 s on 16 vCPUs (AMD EPYC).", "r²SCAN single point with a search for lower states in our DFT code, 2 runs (274 to 275 atoms): 134 to 316 s each on 16 vCPUs (AMD EPYC, Intel Xeon).", "sketches of the reaction's routes from a model of springs: 5 s on 2 vCPUs (Intel Xeon).", "searches for saddles and their ends with a learned potential, and not DFT (276 atoms): 85 s on one shared H100.", "r²SCAN single point in our DFT code, 2 runs (276 atoms): 59 to 75 s each on 16 vCPUs (AMD EPYC 9R45, Intel Xeon 6975P-C).", "r²SCAN relaxation of a reaction's end in our DFT code, 5 runs (276 atoms): 137 to 503 s each on 16 vCPUs (AMD EPYC, Intel Xeon).", "search of the reaction's routes with the learned potential PET-MAD (276 atoms): 998 s on 16 vCPUs (Intel Xeon).", "r²SCAN elastic band in our DFT code (276 atoms): 2,945 s on 16 vCPUs (Intel Xeon).", "r²SCAN relaxation of a reaction's end in our DFT code, 2 runs (274 to 276 atoms): 11 to 15 s each on one H100.", "r²SCAN single point with a search for lower states in our DFT code, 3 runs (276 atoms): 13 s each on one H100.", "HSE06 relaxation in our DFT code (275 atoms): 426 s on 16 vCPUs (AMD EPYC).", "HSE06 single point with a search for lower states in our DFT code (275 atoms): 43 s on one H200.", "HSE06 relaxation of a reaction's end in our DFT code (276 atoms): 1,778 s on 16 vCPUs (Intel Xeon).", "HSE06 relaxation of a reaction's end in our DFT code (276 atoms): 17 s on one H100.", "HSE06 elastic band in our DFT code (276 atoms): 127 s on one H100.", "HSE06 single point with a search for lower states in our DFT code, 3 runs (276 atoms): 39 s each on one H100.", "HSE06 relaxation of a reaction's end in our DFT code (274 atoms): 1,024 s on 32 vCPUs (AMD EPYC 9755).", "HSE06 single point with a search for lower states in our DFT code (274 atoms): 1,232 s on 32 vCPUs (Intel Xeon).", "HISS single point with a search for lower states in our DFT code, 4 runs (275 to 276 atoms): 54 to 75 s each on one H100.", "HISS single point with a search for lower states in our DFT code (274 atoms): 1,426 s on 32 vCPUs (Intel Xeon).", "r²SCAN displacements of hydrogen in our DFT code, 3 runs (276 atoms): 350 to 911 s each on 16 vCPUs (AMD EPYC, Intel Xeon)."]}